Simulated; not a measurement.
{"property": "binding of a point defect to a dislocation", "host": "AlN", "host_structure": "wurtzite", "dislocation": "perfect basal screw dislocation", "burgers_vector": "1/3⟨11-20⟩, 3.11 Å long", "line": "⟨11-20⟩", "form": "shuffle set, in the middle of a six-membered ring (rings as seen along the line)", "defect": "S in place of N", "series": ["Substitutes for N, and its vacancy, at the perfect basal screw dislocation (shuffle set) in AlN, by defect", "S in place of N at the dislocations of AlN, by dislocation"], "definition": "The defect's energy in the perfect crystal less that at its best place found at the core, each over the same cell without it, so that a positive value means attraction. The defect is defined by the atoms added and removed, and may take any shape. The main value has the Fermi level at the middle of each method's own gap, and on each side the charge that HSE06 makes stable there, among those found. The cores' own bands keep their filling.", "cell": "A periodic cell of 576 atoms, 12.4 Å long along the line, has two straight dislocations of opposite sign. Each lies 15 Å from the nearest other, and the cell was strained to cancel its mean stress, except along the line. They were begun undissociated, and the cell is too small for widely split partials. One dislocation takes the defect.", "method": "Plane-wave PAW DFT in our DFT code, at 0 K, with no vibrations or spin–orbit coupling. Every run has a cutoff of 330 eV (the middle of its fade, and below the program's default for many elements) and Gaussian smearing of 0.01 eV. r²SCAN relaxed the structures, at its own lattice. The values in HSE06 and a dielectric-dependent r²SCAN hybrid (23.6% exact exchange, which is 1/ε∞ in r²SCAN) are single points on those. Each supercell's energy follows our DFT code's search for lower electronic states, magnetic ones included. The reference is a perfect supercell of 576 atoms with the same length along the line. Forces are under 0.02 eV/Å, at the k-point (¼, ¼, ¼). Charged cells have Kumagai and Oba's correction, with r²SCAN's static permittivity (a mean of 8.2), and the two cells are aligned by the potential at the atoms farthest from the cores. A charge counts only where our own test finds its carriers bound to the defect, and not spread through the cell or along a core. A carrier that only a hybrid's own relaxation would trap is missed.", "search": "At the core the learned potential PET-MAD made 58 relaxations, from unlike sites and from random leaps. At each charge of the main search another learned potential relaxed 35 starts. DFT relaxed 18 structures: the lowest of those and some sites picked for their strain or bonding, and at other charges its own lowest and some with a bond opened. The perfect crystal was searched likewise, with 4 in DFT.", "known_errors": "This kind of calculation missed its small check against measurements. In Si, r²SCAN binds neutral O 44% and neutral B 90% more strongly than measured, and neutral Au 53% more weakly, though measurements average over sites. A weaker check of sites, mostly against images of nitride alloys, passed with 9 of 10: in eight cases in GaN, AlN and diamond (four from one experiment) r²SCAN puts the solute on the observed side of the core, as its size alone would, and in GaN it picks the dislocation that gathers more Al, but not the one that gathers more Mg. Binding energies in other hosts, and the charge levels, are unchecked. In 15 repeats, a cell with 1.8 times the atoms changed r²SCAN's binding by 0.025 eV (3%) on average, and by up to 0.08 eV (20%) for a charged dopant in GaAs. In 5, a longer line changed it by 0.016 eV (1%) on average. In 29 random cases, two searches from different seeds, one twice as wide and neither with exchanges of atoms, gave main values within 0.05 eV in 25. For a vacancy and an interstitial in SiC they differed by 0.6 and 0.7 eV (19 and 66%). In 6 cases the energy at some charge differed by over 0.1 eV, so the other charges and the levels are less sure. On 67 bindings in 14 semiconductors, r²SCAN in VASP differed by 0.024 eV (2%) on average, and at most by 0.18 eV (43%), for Cu in InP. That leaves out five in which VASP ended in another spin state, and those in which it gave no value. In 58 tests of r²SCAN, PBEsol and RPBE on small cells, these settings gave forces within 0.5% of those at 600 eV with the default cores.", "charge": {"at_the_core": 1, "in_the_perfect_crystal": 1}, "binding_energy_eV": {"r²SCAN": 1.23, "HSE06": 1.23, "dielectric-dependent r²SCAN hybrid": 1.27}, "agreement": "All find attraction. They span 0.04 eV, or 3% of their mean size.", "by_charge": {"+1": {"r²SCAN at the core": "4 Al at 2.26–2.38 Å, 0.0 μB", "r²SCAN in the perfect crystal": "4 Al at 2.21–2.26 Å, 0.0 μB", "binding_eV": {"r²SCAN": 1.23, "HSE06": 1.23}}, "0": {"r²SCAN at the core": "4 Al at 2.24–2.38 Å, 1.0 μB", "r²SCAN in the perfect crystal": "leaves electrons in a band"}, "−1": {"r²SCAN at the core": "4 Al at 2.26–2.58 Å, 0.0 μB", "r²SCAN in the perfect crystal": "leaves electrons in a band"}, "−2": {"r²SCAN at the core": "4 Al at 2.21–2.39 Å, 1.0 μB, but not stable while the clean core is neutral, so the core itself may hold these carriers", "r²SCAN in the perfect crystal": "not calculated"}, "−3": {"r²SCAN at the core": "4 Al at 2.20–2.42 Å, 0.0 μB, but not stable while the clean core is neutral, so the core itself may hold these carriers", "r²SCAN in the perfect crystal": "not calculated"}}, "charge_levels": {"about": "Transitions between the charges that count, in eV above the perfect crystal's valence edge, so with no shallow, hydrogen-like ones. HSE06 has only the charges that r²SCAN makes stable in or near its gap, at the core or in the crystal. The core's are given only within the window in which the clean core stays neutral, as judged by the clean array's bands and by opening a bond to trap two carriers, with like trials of one. Here it's narrowed by a deeper trap, which separate runs found by relaxing a guest's charged form without the guest.", "r²SCAN": {"crystal's_gap": 4.91, "in_the_perfect_crystal": "none found", "window": [0.28, 4.6], "at_the_core": {"+1/−1": 4.01}, "binding_eV_with_the_Fermi_level_at_the_window's_ends": [1.23, 2.4]}, "HSE06": {"crystal's_gap": 5.59, "in_the_perfect_crystal": "none found", "window": [0.27, 5.17], "at_the_core": {"+1/−1": 4.55}, "binding_eV_with_the_Fermi_level_at_the_window's_ends": [1.23, 2.46]}}, "by_place": {"about": "r²SCAN's binding at each unlike place that it relaxed, with the charge +1 there and in the perfect crystal.", "columns": ["x from the core's middle (Å)", "y", "the clean site's volume (% over the crystal's)", "nearest atoms", "binding (eV)"], "rows": [[0.9, 1.0, 4.6, "4 Al at 2.26–2.38 Å", 1.23], [-0.7, -1.4, 3.4, "4 Al at 2.21–2.36 Å", 1.12], [1.9, -1.4, -1.5, "4 Al at 2.20–2.35 Å", 0.78], [-8.9, -6.4, -0.1, "4 Al at 2.21–2.25 Å", 0.03, "between the dislocations"]]}, "structures_in_r²SCAN": {"about": "Of the main states. Atoms are given in Å from the guest, with z along the line, and at the core y normal to (0001). The crystal's nearest neighbours are 1.89 Å apart. A Löwdin charge depends on its basis, and suits only a comparison of the two places.", "clean_core": {"period_ang": 3.11, "in_6.21_ang_of_line": {"rings_of_3_4_5_or_7_atoms": {}, "atoms_without_their_four_usual_neighbours": {}}, "shortest_and_longest_bonds_ang": {"Al–N": [1.84, 2.08]}, "least_and_greatest_bond_angle_deg": [91, 133]}, "at_the_core": {"ang_from_the_core's_middle": 1.4, "clean_site's_Voronoi_volume_percent_over_the_crystal's": 4.6, "clean_site's_neighbours": {"Al": 4}, "electron's_potential_energy_at_the_clean_site_over_the_far_atoms'_eV": -0.2, "nearest_atoms": "4 Al at 2.26–2.38 Å", "ang_off_its_site": 0.07, "host_atoms_that_moved_over_0.3_bonds": 0, "Lowdin_charge_e": -0.25, "moment_added_to_the_cell_muB": 0.0, "charge_correction_eV": 0.11, "atoms": ["S 0.00 0.00 0.00", "Al 1.14 0.73 -1.81", "Al 1.12 0.75 1.83", "Al -2.00 0.75 0.88", "Al 0.10 -2.25 -0.77", "N -2.76 0.05 -0.65", "N 1.07 -2.50 0.86", "Al -1.70 0.67 -2.36", "Al 0.08 -1.88 2.42", "N 1.04 2.56 -1.34", "Al 0.08 3.13 0.30", "N 2.81 0.06 1.43", "N 0.03 0.06 3.18", "N 0.05 0.05 -3.18", "N -1.74 2.59 0.70", "Al -2.65 -1.81 -0.06", "N -1.67 -2.47 -1.48", "N 2.84 0.05 -1.75", "N 1.02 2.60 1.83", "N -1.64 -2.42 1.65"]}, "in_the_perfect_crystal": {"nearest_atoms": "4 Al at 2.21–2.26 Å", "ang_off_its_site": 0.06, "host_atoms_that_moved_over_0.3_bonds": 0, "Lowdin_charge_e": -0.24, "moment_added_to_the_cell_muB": 0.0, "charge_correction_eV": 0.11, "atoms": ["S 0.00 0.00 0.00", "Al 1.04 0.75 -1.79", "Al 1.04 0.75 1.79", "Al -2.08 0.75 0.00", "Al 0.00 -2.26 0.00", "N -1.84 -2.50 0.00", "N 0.93 -2.50 1.59", "N 0.93 -2.50 -1.59", "Al 0.00 3.14 0.00", "N 0.01 0.06 -3.15", "N 0.01 0.06 3.15", "N -2.74 0.06 1.58", "N -2.74 0.06 -1.58", "N 2.74 0.06 1.58", "N 2.74 0.06 -1.58", "N -1.82 2.59 0.00", "N 0.92 2.59 1.58", "N 0.92 2.59 -1.58"]}}, "run_times": ["r²SCAN relaxation of the host alone in the dipole's cell, with a search for lower electronic states, in our DFT code (576 atoms): 324 s on 16 vCPUs (AMD EPYC).", "a search of a defect's sites and shapes, with the learned potential PET-MAD, 2 runs (576 atoms): 278 to 372 s each on 16 vCPUs (Intel Xeon).", "r²SCAN relaxation of the defect in the dipole's cell, with a search for lower electronic states, in our DFT code, 18 runs (576 atoms): 18 to 56 s each on one H100.", "relaxations with a learned potential, and not DFT, 8 runs (576 atoms): 4 to 20 s each on one shared H100.", "r²SCAN relaxation of the host after the guest has left, in the dipole's cell, with a search for lower electronic states, in our DFT code, 4 runs (576 atoms): 24 to 29 s each on one H100.", "HSE06 single point of the defect in the dipole's cell, with a search for lower electronic states, in our DFT code, 4 runs (576 atoms): 30 to 38 s each on one H100.", "HSE06 single point of the host alone in the dipole's cell, with a search for lower electronic states, in our DFT code (576 atoms): 27 s on one H200.", "r²SCAN relaxation of carriers that the clean core traps, in the dipole's cell, with a search for lower electronic states, in our DFT code, 4 runs (576 atoms): 396 to 1,771 s each on 16 vCPUs (AMD EPYC, Intel Xeon).", "HSE06 single point of carriers that the clean core traps, in the dipole's cell, with a search for lower electronic states, in our DFT code (576 atoms): 1,418 s on 32 vCPUs (AMD EPYC).", "dielectric-dependent r²SCAN hybrid single point of the defect in the dipole's cell, with a search for lower electronic states, in our DFT code (576 atoms): 41 s on one H100.", "dielectric-dependent r²SCAN hybrid single point of the host alone in the dipole's cell, with a search for lower electronic states, in our DFT code (576 atoms): 50 s on one H200.", "r²SCAN relaxation of the host alone in the perfect supercell, with a search for lower electronic states, in our DFT code (576 atoms): 280 s on 16 vCPUs (AMD EPYC).", "r²SCAN relaxation of the defect in the perfect supercell, with a search for lower electronic states, in our DFT code, 4 runs (576 atoms): 18 to 35 s each on one H100.", "HSE06 single point of the defect in the perfect supercell, with a search for lower electronic states, in our DFT code (576 atoms): 31 s on one H100.", "HSE06 single point of the host alone in the perfect supercell, with a search for lower electronic states, in our DFT code (576 atoms): 33 s on one H100.", "dielectric-dependent r²SCAN hybrid single point of the defect in the perfect supercell, with a search for lower electronic states, in our DFT code (576 atoms): 41 s on one H100.", "dielectric-dependent r²SCAN hybrid single point of the host alone in the perfect supercell, with a search for lower electronic states, in our DFT code (576 atoms): 37 s on one H200."]}